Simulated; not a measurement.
{"formula": "Tl2SrP2O6", "space_group": "C2/m", "property": "refractive index and optical absorption", "method": {"name": "r²SCAN by independent particles, moved to HSE06's gap, without excitons, local fields, phonons or spin–orbit coupling", "program": "dft", "known_error": "In our tests on 54 crystals with direct gaps over 1.2 eV, it missed the refractive index measured below the gap by 3% on average, while Abbe numbers were about a quarter too high, and absorption near the edge was often only half the measured."}, "notes": ["If p, d or f levels of Tl form a band edge, spin–orbit coupling mixes them, which can brighten a weak or forbidden transition, though not one that parity forbids, and can shrink the spread between polarisations.", "The onsets share the error of HSE06's gap. In our tests on 56 compounds of Tl, Pb or Bi, HSE06 without spin–orbit coupling missed the measured gap by 0.5 eV on average, and was usually too wide.", "Coordinates of k are in the reciprocal axes of the conventional cell.", "The remaining notes are on the crystal's structure and ground state.", "The gap in r²SCAN is typically 20 to 30% too narrow, by our tests.", "With spin–orbit coupling a gap in r²SCAN is usually too narrow, so it needn't be nearer the real one than the gap without."], "caution": "Some of these results are doubtful; see the notes after them.", "structure": {"cell": {"a": 10.418, "b": 6.002, "c": 6.947, "beta": 122.69}, "sites": [["Tl", "4i", 0.2169, 0, 0.6901], ["Sr", "2a", 0, 0, 0], ["P", "4i", 0.4551, 0, 0.3166], ["O", "4i", 0.281, 0, 0.1913], ["O", "8j", 0.0167, 0.2883, 0.2693]], "relaxed_in": "r²SCAN", "starting_structure": "a calculated one from the Alexandria database"}, "values": {"refractive_index_at_long_wavelengths": 1.91, "electronic_permittivity": 3.65, "refractive_index_at_589_nm": 1.95, "refractive_index_at_589_nm_by_polarisation": {"at 8° from c": 1.94, "along b": 1.95, "nearly perpendicular to the bc plane": 1.97}, "birefringence_at_long_wavelengths": 0.027, "birefringence_at_589_nm": 0.025, "abbe_number": 30, "onset_of_direct_absorption_at_1_per_μm_eV": 4.76, "onset_above_band_gap_eV": 0.21, "onset_of_direct_absorption_at_10_per_μm_eV": 5.18, "direct_absorption_at_589_nm_per_μm": 0, "efficiency_of_an_ideal_solar_cell_0.5_μm_thick_by_direct_absorption_percent": 0.0}, "ground_state": {"method": "r²SCAN", "program": "dft", "energy_above_hull_meV_per_atom": 43, "magnetic_order": "none"}, "notes_on_the_results": {"notes": ["Every transition is moved up by 0.71 eV, which makes the least direct gap 4.75 eV, as in HSE06. The band gap in HSE06 is 4.55 eV, and without phonons nothing is absorbed between the two.", "The transition across r²SCAN's least direct gap, at a point near k = (0.86, 0, 0.17), is weak: its Kane energy 2|p|²/m is 0.61 eV, as a mean over polarisations. The first transition at that point whose mean Kane energy is 1 eV or more lies 0.60 eV higher.", "Some polarisation reaches 1 per μm at 4.75 eV, and at 4.95 eV all of them do, a spread of 0.21 eV. The first polarisation lies nearly perpendicular to the ab plane and the last along b, 90° apart.", "Up to 12 eV, the mean ε₂, smoothed by 0.1 eV, has peaks of 4.7 at 7.5 eV, 5.0 at 8.3 eV and 3.7 at 9.5 eV.", "Spin–orbit coupling, which is left out, narrows the least direct gap by 0.26 eV, and may move the onsets by as much."]}, "run_times": {"this_property": ["HSE06 single point with band energies (11 atoms, 3×3×3 k-mesh, bands at 7 k-points): 8 s on 16 vCPUs (Intel Xeon).", "r²SCAN single point with independent-particle optics (11 atoms, 100 k-points, 84 bands, k·p interpolation between the k-points): 30 s on 4 vCPUs (Intel Xeon).", "r²SCAN single point with independent-particle optics (11 atoms, 100 k-points, 1 k-point for the optics, 26 empty bands): 13 s on 4 vCPUs (Intel Xeon).", "Together these used 5.0 vCPU-minutes."]}}